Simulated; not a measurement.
{"film": "amorphous In–Ga–Zn oxide (In:Ga:Zn = 2:1:3)", "defect": "an oxygen vacancy", "method": "Plane-wave PAW DFT in VASP 6.6.1, with the potentials In_d, Ga_d_GW, Zn, O and H, at 450 eV, in a periodic amorphous cell of about 72 metal atoms, made self-consistent at the one k-point (¼, ¼, ¼). Each run begins with a rough one in PBEsol, which in a charged cell gives a BRMIX warning, as it starts from neutral atoms. Every run is a single point at a structure that r²SCAN relaxed in our DFT code, in a cell that a learned potential had quenched. A defect's structure is a minimum from a search about one site. It needn't be the lowest there, nor its charge the stable one. The cell has one defect for about 100 O, and a uniform background cancels any charge. Its O are matched to the perfect film's by the least movement, which also names any vacant site, and a distance from the defect is from the nearest of that site and its H. r²SCAN and LAK are meta-GGAs, and HSE06 is a screened hybrid. A shift is a core electron's binding energy, as XPS sees it, less its element's mean in the perfect cell. An initial-state shift has no hole, and is that of the depth of r²SCAN's 1s level, for the metals too. A shift with the hole comes from the cost in total energy of taking an electron from one atom's O 1s, In 3d, Ga 2p or Zn 2p shell and out of the cell, while the valence electrons relax, without spin, and the atoms and the other core electrons are held. That cost less the 1s level's depth is set against its mean over eight O, or two atoms of that metal, drawn at random from the perfect cell, and the difference is added to the initial-state shift. A defect's cell is aligned with the perfect one on the levels of the half of the atoms that lie furthest from the defect. The atoms described are any hydroxyl's O, the nearest metal to any H on metal and, where electrons are trapped, the nearby metal or pair of metals whose spheres gain most s electrons in r²SCAN. Beside an H, those must also match the metals that hold the electrons in our DFT code. If that leaves no O or no metal, the most changed one is added, which is that within 4 Å whose 1s level the defect moves most, up or down. In, Ga and Zn count as bonded to O within 2.65, 2.35 and 2.5 Å, and to H within 2.45, 2.2 and 2.25, and H to O within 1.3.", "film's_making": "The film is modelled by 7 cubic, periodic and stoichiometric cells of 162 atoms, with no surface and no hydrogen of their own. A learned potential cooled each from a melt, at 10 K/ps from 1,900 to 700 K, at no pressure. 3 more of this film's cells were dropped for beginning to crystallise. r²SCAN relaxed the cells to zero pressure, though a cube keeps a shear stress of about 1 GPa, and aged them: it put a vacancy (neutral, and +2) or a proton at each O, or a hydride beside each metal atom, relaxed, undid that and relaxed again, and kept any form that was over 0.04 eV lower with no O–O or metal–metal bond. A wider search can still find lower ones. A sputtered or ALD film isn't made so, and its structure may differ.", "known_errors": "An initial-state shift can have the wrong sign beside a defect: in our first 450 or so defects, r²SCAN's hole added 0.4 to 1.0 eV at a hydroxyl, and took 0.3 to 1.0 eV from a metal with trapped electrons, 0.2 ± 0.1 from a hydride's metal and 0.1 ± 0.2 from an O beside a vacancy. Beside a charged defect that was alone, with no free carriers, the shifts would be roughly 0.2 eV higher for each positive charge and lower for each negative one, which can be 100% of them, and that isn't added. The few drawn atoms leave the zero of the shifts with a hole unsure by about 0.04 eV, or 8% of a shift of 0.5 eV. In five defects' cells, a cutoff of 600 eV or four k-points moved r²SCAN's shifts by at most 0.01 eV, or 2% of their mean size. Between gases, such shifts were within about 5% of those of PySCF with all electrons, though each metal had only two or three gases. No larger cell was tried, and no second code has repeated a film.", "lab_check": "Against hydroxyls' measured O 1s shifts in eight crystalline hydroxides and oxyhydroxides, r²SCAN's were 14% (0.16 eV) off on average, mostly too small, which passes our bar of 25%. LAK's and HSE06's were 12% off. In amorphous InGaZnO₄, ZnGa₂O₄ and ZnAl₂O₄, seven separations of O 1s from a metal's line, less the same in that metal's own oxide, were 92% (0.23 eV) off in r²SCAN, which misses that bar, though the sources themselves scatter by 0.1 to 0.3 eV. The shifts of metal–metal bonds in GaSe and InSe had the right sign and were 33% too small, but are too few for a test. No shift at a vacancy or a hydride was checked.", "series": "XPS shifts: oxygen vacancies in amorphous In–Ga–Zn oxide (In:Ga:Zn = 2:1:3)", "cell": {"name": "cell 2, site 161", "atoms_with_no_defect": "In24 Ga12 Zn36 O90", "side_Å": 12.63, "film's_density_g/cm³": 6.06}, "charge": "+2", "metals_about_the_vacant_site_in_the_perfect_film": "In2Zn2", "atoms_within_4_Å_of_the_defect_or_described_below,_by_their_numbers_in_this_cell,_xyz_in_Å": "the vacant site: 0.00 0.00 0.00; Zn 53: -0.40 0.24 -2.43; O 107: 1.06 -1.00 -2.02; Zn 39: -0.40 2.47 -0.08; In 22: -1.04 -0.95 2.09; O 145: 1.16 -0.94 2.20; O 150: -1.40 1.68 -1.64; O 93: -2.73 -0.55 0.53; In 18: 2.50 -1.57 0.49; O 72: 1.02 2.56 1.35; O 157: -0.94 -2.73 1.08; Zn 46: 2.04 0.96 2.14; In 2: -2.10 -2.25 -0.64; O 148: 3.09 0.46 0.55; O 143: -2.13 -0.90 -2.26; O 131: 1.45 2.63 -1.44; O 111: -1.25 0.79 3.15; In 5: -3.24 0.69 -1.21; O 149: -2.15 2.75 0.76; Ga 34: 0.57 -2.62 -2.77; O 147: -0.60 -3.49 -1.63; In 12: 3.40 1.89 -0.86", "atoms": [{"line": "O 1s of atom 145", "is": "the most changed O within 4 Å", "neighbours_(and_how_many_O_each_metal_has)": "Zn at 2.10 Å (5 O), In at 2.20 Å (5 O), In at 2.27 Å (5 O), In at 2.33 Å (6 O)", "from_the_defect_Å": 2.66, "in_the_perfect_film": "Zn at 2.02 Å (5 O), Ga at 2.07 Å (5 O), In at 2.15 Å (5 O), In at 2.25 Å (6 O)", "moved_from_there_Å": 0.81, "initial-state_shift_in_r²SCAN_eV": 0.35, "of_which_the_change_from_the_perfect_film_eV": 0.6, "shift_with_the_hole_eV": {"r²SCAN": -0.01, "LAK": 0.02, "HSE06": 0.02}}, {"line": "In 3d of atom 22", "is": "the most changed metal within 4 Å", "neighbours": "O at 2.04, 2.05, 2.20, 2.24 and 2.34 Å; nearest metal In at 3.21 Å", "from_the_defect_Å": 2.52, "in_the_perfect_film": "O at 2.08, 2.09, 2.13, 2.15 and 2.37 Å; nearest metal Ga at 3.07 Å", "moved_from_there_Å": 0.43, "initial-state_shift_in_r²SCAN_eV": 0.59, "of_which_the_change_from_the_perfect_film_eV": 0.68, "shift_with_the_hole_eV": {"r²SCAN": 0.51, "LAK": 0.5, "HSE06": 0.55}}], "other_atoms_within_4_Å": {"columns": "the atom (and its neighbours), its distance from the defect in Å, its initial-state shift in r²SCAN, and the change in that from the perfect film, in eV", "rows": ["Zn 53 (4 O, was 5 O) 2.48 0.30 0.36", "O 107 (Ga2Zn, was InGa2Zn) 2.49 0.33 0.05", "Zn 39 (5 O, was 6 O) 2.51 -0.26 0.21", "O 150 (InZn3) 2.74 0.06 0.51", "O 93 (In3Zn) 2.83 0.48 0.32", "In 18 (5 O) 2.99 0.17 0.24", "O 72 (InZn2, was In2Zn2) 3.07 -0.35 0.10", "O 157 (In3Zn) 3.08 0.07 0.17", "Zn 46 (5 O) 3.11 -0.10 0.22", "In 2 (5 O) 3.14 0.36 0.04", "O 148 (In2Zn) 3.17 -0.29 -0.12", "O 143 (In2Zn2) 3.24 0.27 0.19", "O 131 (In3Zn) 3.33 -0.05 0.08", "O 111 (In2Ga) 3.48 0.57 0.51", "In 5 (5 O) 3.52 0.32 0.25", "O 149 (InGaZn) 3.57 -0.66 0.02", "Ga 34 (4 O) 3.85 0.13 -0.02", "O 147 (InGaZn2) 3.90 0.65 0.01", "In 12 (5 O) 3.98 0.22 -0.08"]}, "initial-state_shifts_in_r²SCAN_of_the_cell's_89_O": {"mean_change_from_the_perfect_film_of_the_12_within_4_Å_eV": 0.2, "greatest_eV": {"here": 0.8, "at_the_same_sites_in_the_perfect_film": 0.79}, "number_over_+0.8_eV": {"here": 0, "at_the_same_sites_in_the_perfect_film": 0}}, "rough_addition_to_the_shifts_beside_the_defect_if_it_were_alone,_with_no_background_or_free_carriers,_as_a_point_charge_in_the_film's_calculated_static_permittivity_eV": 0.37, "mean_seconds_for_one_hole_on_16_vCPUs,_with_the_last_two_starting_from_r²SCAN's_orbitals": {"the start in PBEsol": 197, "r²SCAN": 332, "LAK": 372, "HSE06": 1972}, "run_times": ["r²SCAN ground state, with core levels and field gradients, in VASP, 2 runs (161 to 162 atoms): 415 to 1,687 s each on 16 vCPUs (Intel Xeon).", "single points with a core hole in r²SCAN, then LAK, then HSE06, in VASP, 2 runs (161 atoms): 2,053 to 3,696 s each on 16 vCPUs (AMD EPYC, Intel Xeon).", "LAK ground state, with core levels and field gradients, in VASP (161 atoms): 798 s on 16 vCPUs (Intel Xeon).", "HSE06 ground state, with core levels and field gradients, in VASP (161 atoms): 2,897 s on 16 vCPUs (Intel Xeon)."]}